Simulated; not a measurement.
{"step": "CH3CH(CH2)CH3* → CH3C(CH2)CH3* + H*", "abbreviations": {"CH3CH(CH2)CH3": "isobutyl, C4H9"}, "face": "CoAl(110)", "about": "Part of a network of reactions for the thermal atomic layer deposition of CoAl on itself. The slab was cut from the crystal at rev-vdW-DF2's lattice (a = 2.839 Å), and is 6.2 Å thick, with its lowest 50% of atoms held and Al and Co outermost. It's the face that NiAl and RhAl have lowest in rev-vdW-DF2, and its surface energy is 5% above that of CoAl's own lowest, (210), at the middle of the film's range of chemical potentials. In rev-vdW-DF2's tests of this slab with Cl, CO and an adatom, a finer k-mesh than the energies' moved an energy of adsorption by up to 0.02 eV (0.8%), a wider cell (where the site was the same) by 0.006 eV (0.3%), and more held layers by 0.04 eV (1.9%), where the percentages are of those energies' mean size. The clean slab has no moment in rev-vdW-DF2, but r²SCAN+rVV10 has a magnetic state that is 41 meV an atom lower, which isn't used.", "method": "Plane-wave PAW DFT in our DFT code. rev-vdW-DF2 made the structures and vibrations, from starts that learned potentials proposed, and r²SCAN+rVV10, optB88-vdW and RPBE are single points on those structures. optB88-vdW is close kin to rev-vdW-DF2, so their agreement shows little, and RPBE has no dispersion, so it binds large fragments too weakly. A star marks what is adsorbed. Each fragment is alone in its cell on a clean face, where a film that grows is crowded and rough. Energies are electronic, with no zero-point energy unless they say so. The slab is Al32Co32, with its lowest 32 atoms held, in a cell of 0.91 nm² by 25 Å, with a dipole correction. Its k-mesh is 2×2 shifted for structures and 3×3 shifted for energies, which are extrapolated from a Gaussian smearing of 0.2 eV. Each energy had a search for lower electronic states. rev-vdW-DF2's also tested for a magnet, and the other methods have spin only where it found one. Wavenumbers are with the slab held still, so by the reduced mass the stretch of a bond to one of its atoms is too low, by up to about half where that atom is much the lighter. Reactants and products are each at their lowest found, and apart, from runs that aren't among those timed here. Atoms count as bonded within 1.22 times the sum of their covalent radii plus 0.1 Å, and hollows of different stacking aren't told apart.", "search": "The learned potential PET-MAD began 18 scans and 40 guesses with the bonds half made, and refined the lowest, which it also tried at 24 other places. Another learned potential climbed from 32 copies of the lowest tops. DFT tried 1 of the lowest paths, and a lower one may exist. Moves between sites and conformers are taken to be faster than the step. One calculator jumped between all these structures, which is the likely cause of any warning on its trajectory's energy.", "known_errors": ["Against 15 barriers of small molecules on Ru, Rh, Ir and NiAl, derived from measurements (three are those of functionals that match molecular beams, one of them RPBE), the mean absolute error was 0.41 eV (46% of the mean size) in rev-vdW-DF2, 0.50 (55%) in r²SCAN+rVV10, 0.35 (39%) in optB88-vdW and 0.16 (18%) in RPBE. On average rev-vdW-DF2 put the 7 from the gas 0.56 eV (77%) too low, the 5 splittings on the surface 0.29 eV (31%) too low and the 3 recombinations 0.28 eV (22%) too high. In rev-vdW-DF2, 29 differences between them of over 0.2 eV (0.87 on average) were 58% off, and 86% had the right sign. So rev-vdW-DF2 missed our pass mark (0.2 eV and 25%, with differences under 50% off and 85% right in sign). RPBE met it. Trends between faces are barely tested. No measured case had a halogen, a precursor or a large ligand, or was on Mo or a silicide.", "A random 162 steps were searched again on PET-MAD alone, about three times as hard and from another seed. In rev-vdW-DF2 its top was over 0.1 eV lower (about 14% of a typical barrier) in 24, and that much higher in 11. Only 10 of the lower ones were converged saddles that lead to the products, and those were at most 0.5 eV lower.", "As a test of the program alone, VASP made r²SCAN+rVV10 single points on the same structures for 1099 steps of smaller fragments without spin. Its barriers differed from our DFT code's by a mean 0.004 eV (0.6% of their mean size), and by at most 0.03."], "outcome": "The top is a saddle that was converged on DFT's forces, with a negative curvature along its mode. DFT relaxations from its two sides gave the structures before and after it. Those could stop at 0.05 eV/Å, so either may be a shelf and no true minimum.", "top_above_the_reactants_eV": {"rev-vdW-DF2": 0.17, "r²SCAN+rVV10": 0.14, "optB88-vdW": 0.26, "RPBE": 0.39, "range": "0.25 eV, 104% of their mean size (0.12 eV without RPBE)"}, "reaction_energy_eV": {"rev-vdW-DF2": -0.64, "r²SCAN+rVV10": -0.73, "optB88-vdW": -0.54, "RPBE": -0.38, "range": "0.35 eV, 61% of their mean size (0.19 eV without RPBE)", "signs": "agree"}, "rates": {"about": "By transition-state theory, at kT/h over the highest in free energy of the top and the two sides, with no tunnelling, diffusion or count of equivalent paths. Where two fragments meet, a constant is per site, and is to be multiplied by both coverages. The adsorbate's atoms vibrate harmonically on a rigid slab, with imaginary modes and those under 50 cm⁻¹ raised to that, which understates the entropy of what is loosely bound.", "°C": [200, 300, 400], "forward": {"rev-vdW-DF2_zero_point_change_to_the_top_eV": -0.11, "rev-vdW-DF2_prefactor_over_the_top_at_300_°C_per_s": "9.0e+11", "log10_rate_constant_per_s": {"rev-vdW-DF2": [11.3, 11.4, 11.5], "r²SCAN+rVV10": [11.6, 11.7, 11.7], "optB88-vdW": [10.3, 10.6, 10.8], "RPBE": [8.9, 9.4, 9.8], "range": [2.7, 2.3, 1.9], "range_without_RPBE": [1.3, 1.1, 0.9]}}, "backward": {"rev-vdW-DF2_zero_point_change_to_the_top_eV": 0.01, "rev-vdW-DF2_prefactor_over_the_top_at_300_°C_per_s": "7.8e+12", "log10_rate_constant_per_s": {"rev-vdW-DF2": [4.2, 5.7, 6.8], "r²SCAN+rVV10": [3.5, 5.2, 6.4], "optB88-vdW": [4.1, 5.7, 6.8], "RPBE": [4.5, 6.0, 7.0], "range": [1.0, 0.8, 0.6], "range_without_RPBE": [0.7, 0.5, 0.4]}}}, "in_rev-vdW-DF2": {"apart": {"CH3CH(CH2)CH3*": "C to 1 Al and 2 Co", "CH3C(CH2)CH3*": "C to 1 Al and 2 Co; H to 1 Co; C to 1 Co", "H*": "H to 2 Co"}, "along_the_path": {"before": {"eV_against_the_top_on_the_structures_mesh": -0.06, "parting_C4–H5_Å": 1.22, "bonded": "C to 1 Al and 2 Co; H to 1 Co (×2); C to 1 Co"}, "top": {"eV_against_the_top_on_the_structures_mesh": 0.0, "parting_C4–H5_Å": 1.47, "bonded": "C to 1 Al and 2 Co; H to 1 Co (×2); C to 1 Co"}, "after": {"eV_against_the_top_on_the_structures_mesh": -0.51, "parting_C4–H5_Å": 2.36, "bonded": "C to 1 Al and 2 Co; H to 1 Co; C to 1 Co; H to 1 Al and 2 Co"}}, "at_the_top": {"bonds_to_the_slab_Å": {"C1–Co(s)": [2.1, 2.18], "C1–Al(s)": [2.27], "H3–Co(s)": [1.84], "C4–Co(s)": [2.13], "H5–Co(s)": [1.56]}, "own_bonds_Å": {"C1–H3": 1.15, "C1–C4": 1.49, "C4–C6": 1.52, "C4–C10": 1.53}, "bader_charge_e": -0.6, "bader_charges_e": {"C1": -0.49, "C4": -0.05, "C6": 0.02, "C10": 0.02}, "work_function_eV": {"clean": 5.0, "with_it": 4.01}, "d_band_centre_of_the_bonded_atoms_when_clean_eV": -0.72, "largest_move_of_a_slab_atom_Å": 0.28, "wavenumbers_cm-1": "714i 81 108 145 193 231 260 270 363 411 454 507 668 728 795 922 968 980 1049 1061 1136 1186 1232 1300 1353 1374 1406 1421 1435 1440 1797 2442 2801 2911 2921 2972 2986 2994 3007", "structure_Å": "C1 0.00 0.00 1.56; H2 0.75 -0.71 1.98; H3 -1.04 -0.46 1.73; C4 0.17 1.33 2.19; H5 0.53 2.43 1.28; C6 -1.05 1.92 2.90; H7 -2.00 1.69 2.39; H8 -1.11 1.49 3.91; H9 -0.98 3.01 3.00; C10 1.41 1.45 3.07; H11 1.65 2.51 3.28; H12 2.29 0.99 2.60; H13 1.23 0.94 4.03; Al(s) 1.28 -0.89 -0.10; Co(s) 0.36 1.44 0.08; Co(s) -1.25 -0.72 -0.08"}}, "run_times": ["a search for a fragment's poses with the learned potential PET-MAD (77 atoms): 483 s on 16 vCPUs (AMD EPYC).", "a search for a step's saddles with the learned potential PET-MAD (77 atoms): 551 s on 16 vCPUs (AMD EPYC).", "rev-vdW-DF2 search for a saddle and its ends in our DFT code, with the learned potential PET-MAD choosing the steps (77 atoms): 198 s on 16 vCPUs (AMD EPYC).", "rev-vdW-DF2 relaxation of a slab in our DFT code (64 atoms): 17 s on 16 vCPUs (AMD EPYC).", "rev-vdW-DF2 single point on a slab in our DFT code, with a search for lower electronic states, 3 runs (64 to 77 atoms): 11 to 531 s each on 16 vCPUs (AMD EPYC).", "r²SCAN+rVV10 single point on a slab in our DFT code, with a search for lower electronic states, 2 runs (64 to 77 atoms): 66 to 134 s each on 16 vCPUs (AMD EPYC).", "optB88-vdW single point on a slab in our DFT code, with a search for lower electronic states, 2 runs (64 to 77 atoms): 23 to 42 s each on 16 vCPUs (AMD EPYC).", "RPBE single point on a slab in our DFT code, with a search for lower electronic states, 2 runs (64 to 77 atoms): 18 to 59 s each on 16 vCPUs (AMD EPYC).", "searches for saddles and their ends with a learned potential, and not DFT (77 atoms): 16 s on one shared H100.", "rev-vdW-DF2 force constants of an adsorbate by finite differences in our DFT code, 3 runs (77 atoms): 224 to 305 s each on 16 vCPUs (AMD EPYC)."]}